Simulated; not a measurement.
{"formula": "CaLaCuS3", "space_group": "Pnma", "property": "band gap", "method": {"name": "HSE06, without phonons or spin–orbit coupling, but for the values that name the coupling", "program": "dft", "known_error": "In our tests on 80 compounds of Cu or Ag, HSE06 missed the measured gap by 0.35 eV on average, and was usually too narrow."}, "structure": {"cell": {"a": 8.011, "b": 3.996, "c": 15.922}, "sites": [["Ca", "4c", 0.0856, 0.25, 0.2227], ["La", "4c", 0.2484, 0.25, 0.9593], ["Cu", "4c", 0.1228, 0.25, 0.6343], ["S", "4c", 0.0103, 0.25, 0.4013], ["S", "4c", 0.1795, 0.25, 0.7774], ["S", "4c", 0.3812, 0.25, 0.571]], "relaxed_in": "r²SCAN", "starting_structure": "a calculated one from the Open Quantum Materials Database"}, "values": {"band_gap_eV": 2.44, "gap_type": "direct", "valence_top_at": "Γ", "conduction_bottom_at": "Γ", "least_direct_gap_eV": 2.44, "band_gap_with_spin_orbit_eV": 2.43}, "ground_state": {"method": "r²SCAN", "program": "dft", "energy_above_hull_meV_per_atom": 26, "band_gap_eV": 1.82, "magnetic_order": "none"}, "notes_on_the_results": {"notes": ["The gap with spin–orbit coupling is HSE06's, less the 0.01 eV that the coupling takes from the gap in r²SCAN on this structure."]}, "run_times": {"this_property": ["HSE06 single point with band energies (24 atoms, 24 k-points, bands at 5 k-points): 32 s on 32 vCPUs (AMD EPYC).", "r²SCAN+SOC single point with band energies (24 atoms, 16 k-points, with a search for the band edges over many further k-points): 28 s on 16 vCPUs (AMD EPYC).", "Together these used 25 vCPU-minutes.", "Of these, the runs added for a study of the band edges with spin–orbit coupling (methods run: r²SCAN+SOC) used 7.5 vCPU-minutes.", "A calculation may also rest on runs that weren't added for it."]}}